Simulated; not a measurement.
{"formula": "CuGaGeTe4", "space_group": "I-4", "property": "band gap", "method": {"name": "HSE06, without phonons or spin–orbit coupling, but for the values that name the coupling", "program": "dft", "known_error": "In our tests on 80 compounds of Cu or Ag, HSE06 missed the measured gap by 0.35 eV on average, and was usually too narrow."}, "notes": ["The change that spin–orbit coupling makes to the gap is from HSE06 made self-consistent with it.", "Coordinates of k are in the reciprocal axes of the conventional cell."], "structure": {"cell": {"a": 5.891, "c": 11.668}, "sites": [["Cu", "2a", 0, 0, 0], ["Ga", "2c", 0, 0.5, 0.25], ["Ge", "2b", 0, 0, 0.5], ["Te", "8g", 0.2271, 0.2667, 0.868]], "relaxed_in": "r²SCAN+rVV10", "starting_structure": "a calculated one, made by putting other elements into a structure from the Materials Project or the Crystallography Open Database and relaxing it with the learned potential PET-OMat"}, "values": {"band_gap_eV": 0.79, "gap_type": "indirect", "valence_top_at": "Γ", "conduction_bottom_at": "zone-boundary point k = (0, 0, 1)", "least_direct_gap_eV": 1.26, "least_direct_gap_at": "Γ", "band_gap_with_spin_orbit_eV": 0.53, "least_direct_gap_with_spin_orbit_eV": 0.96}, "ground_state": {"method": "r²SCAN+rVV10", "program": "dft", "energy_above_hull_meV_per_atom": 0, "band_gap_eV": 0.37, "band_gap_with_spin_orbit_eV": 0.16, "magnetic_order": "none"}, "run_times": {"this_property": ["HSE06 single point with band energies (7 atoms, 75 k-points, bands at 3 k-points): 31 s on 16 vCPUs (AMD EPYC).", "HSE06 single point (7 atoms, 75 k-points): 52 s on 16 vCPUs (AMD EPYC).", "HSE06 single point (7 atoms, 16 k-points): 7 s on 16 vCPUs (AMD EPYC).", "HSE06+SOC single point (7 atoms, 16 k-points): 32 s on 16 vCPUs (AMD EPYC).", "Together these used 33 vCPU-minutes."]}}